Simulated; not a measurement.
{"formula": "Cs3NaNp3S8", "space_group": "R-3m", "property": "refractive index and optical absorption", "method": {"name": "r²SCAN+rVV10 by independent particles, moved to HSE06's gap, without excitons, local fields, phonons or spin–orbit coupling", "program": "dft", "known_error": "We have no test on magnets, and in our tests on 54 other crystals with direct gaps over 1.2 eV, it missed the refractive index measured below the gap by 3% on average."}, "notes": ["In a magnet one shift for all transitions is crude, and those within an ion's own shell, which colour many such crystals, are missing. With Np, spin–orbit coupling could lower the edge by anything from almost nothing to about 1.2 eV, and no value from this spectrum is corrected for that. If p, d or f levels of Np form a band edge, spin–orbit coupling mixes them, which can brighten a weak or forbidden transition, though not one that parity forbids, and can shrink the spread between polarisations. r²SCAN+rVV10 misplaces the f levels of Np, so the transitions from or to them are unreliable.", "Spin–orbit coupling, which is left out, splits a partly filled f shell, and may change the gap and this spectrum markedly.", "The onsets share the error of HSE06's gap. We have no test on such magnets, and in our tests on four magnetic dioxides of actinides HSE06 missed the measured gap by 0.3 eV on average.", "Coordinates of k are in the reciprocal axes of the conventional cell.", "The remaining notes are on the crystal's structure and ground state.", "A partly filled 5f shell has several states in r²SCAN, and a calculation can end in one that is up to 0.1 eV per atom above the lowest, with another gap and another ranking of the magnetic orders.", "The ground state's moments on neptunium are the spins alone, without the orbital moments that spin–orbit coupling brings. The real moments on neptunium, and their order, may be quite different, or they may vanish.", "r²SCAN puts the filled 5f levels of neptunium too high and the empty ones too low, so the real gap may be much wider than r²SCAN's.", "With spin–orbit coupling a gap in r²SCAN+rVV10 is usually too narrow, so it needn't be nearer the real one than the gap without.", "r²SCAN+rVV10 can choose the wrong magnetic order, or give one to a crystal that really has none."], "caution": "Some of these results are doubtful; see the notes after them.", "structure": {"cell": {"a": 8.138, "c": 23.971}, "sites": [["Cs", "9d", 0.5, 0, 0.5], ["Na", "3a", 0, 0, 0], ["Np", "9e", 0.5, 0, 0], ["S", "6c", 0, 0, 0.2717], ["S", "18h", 0.1554, 0.8446, 0.6072]], "relaxed_in": "r²SCAN+rVV10", "starting_structure": "a calculated one from the Alexandria database"}, "values": {"refractive_index_at_long_wavelengths": 2.2, "electronic_permittivity": 4.83, "refractive_index_at_589_nm": 2.37, "refractive_index_at_589_nm_by_polarisation": {"across c": 2.45, "along c": 2.19}, "birefringence_at_long_wavelengths": 0.18, "birefringence_at_589_nm": 0.302, "abbe_number": null, "onset_of_direct_absorption_at_1_per_μm_eV": 2.45, "onset_above_band_gap_eV": 0.24, "onset_of_direct_absorption_at_10_per_μm_eV": 3.04, "direct_absorption_at_589_nm_per_μm": 0, "efficiency_of_an_ideal_solar_cell_0.5_μm_thick_by_direct_absorption_percent": 12.9}, "ground_state": {"method": "r²SCAN+rVV10", "program": "dft", "energy_above_hull_meV_per_atom": 32, "magnetic_order": "ferrimagnetic"}, "notes_on_the_results": {"notes": ["Every transition is moved up by 1.11 eV, which makes the least direct gap 2.23 eV, as in HSE06. The band gap in HSE06 is 2.21 eV, and without phonons nothing is absorbed between the two.", "The transition across r²SCAN+rVV10's least direct gap, at the zone-boundary point k = (0, 0.5, 1), is forbidden or nearly so: its Kane energy 2|p|²/m is under 0.01 eV. The first transition at that point whose mean Kane energy is 1 eV or more lies 2.53 eV higher.", "Some polarisation reaches 1 per μm at 2.42 eV, and at 2.60 eV all of them do, a spread of 0.18 eV. By axis, it is first reached at 2.44 eV across c and 2.60 eV along c.", "Up to 9 eV, the mean ε₂, smoothed by 0.1 eV, has a peak of 4.5 at 5.5 eV.", "The mean index rises by 0.2678 from 656 to 486 nm, for an Abbe number of 5.1, which doesn't count, since the crystal absorbs at or near those wavelengths.", "Sunlight (AM1.5G) offers 10.5 mA/cm² above the band gap of 2.21 eV, of which a film 500 nm thick on a mirror, with no reflection at its front, absorbs 7.4. With only the radiative loss of a perfect absorber with that gap, a film's efficiency would be 12.9%.", "The order of its spins splits polarisations that the given structure makes alike, so the spread of the onsets is unsure, and the birefringence may owe something to that order."]}, "run_times": {"this_property": ["HSE06 single point with band energies, 2 runs (15 atoms, 16 k-points, bands at 4 k-points, spin-polarised): 4.8 to 8.2 min each on 16 vCPUs (AMD EPYC).", "PBEsol+U single point, 2 runs (15 atoms, 9 k-points, spin-polarised): 67 s to 5.4 min each on 4 vCPUs (Intel Xeon).", "PBEsol+U search for the lowest filling of the orbitals (15 atoms, 9 k-points, spin-polarised, light settings): 9.2 min on 4 vCPUs (Intel Xeon).", "r²SCAN+rVV10 single point with independent-particle optics, 2 runs (15 atoms, 108 k-points, spin-polarised): 3.8 min (1 k-point for the optics, 61 empty bands) and 25 min (116 empty bands, k·p interpolation between the k-points) on 16 vCPUs (AMD EPYC).", "Together these used 12 vCPU-hours."]}}